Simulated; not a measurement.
{"formula": "Mn2FeGeN", "space_group": "P4/mmm", "property": "relaxed structure and formation energy", "method": {"name": "r²SCAN", "program": "dft", "known_error": "On magnetic metals in our tests, it missed measured formation enthalpies by 0.08 eV per atom and volumes by 2% on average. Its competing phases and elements may have used any of our builds. Put on one zero, their energies agreed within 0.13 meV per atom in nine of ten, but about one magnetic run in fifty ended in another state."}, "notes": ["A learned potential took the relaxation's first steps, and DFT finished it. No distortion of lower symmetry was looked for, except any that an order of spins or orbitals brings, so the crystal may be unstable against one.", "The hull is built from a list of measured and predicted phases of these elements, in the same method. Most of those were relaxed by a learned potential and then loosely by DFT, which in a few left the potential's cell as it was.", "In our tests the cohesive energies of 22 transition metals missed by 0.4 eV per atom on average, and a compound carries its elements' errors in proportion.", "The states at the Fermi level are averaged over about 0.1 eV.", "Our list of phases has no other structure of this formula, so none was compared.", "r²SCAN can give a metal moments that are too large, or that the real one lacks, and can choose the wrong order.", "r²SCAN's large moments on Mn made several metals' volumes over 5% too large in our tests."], "caution": "Some of these results are doubtful; see the notes after them.", "structure": {"cell": {"a": 4.016, "c": 3.788}, "sites": [["Mn", "2e", 0, 0.5, 0.5], ["Fe", "1a", 0, 0, 0], ["Ge", "1c", 0.5, 0.5, 0], ["N", "1b", 0, 0, 0.5]], "relaxed_in": "r²SCAN", "before_relaxation": {"source": "a calculated one, made by putting other elements into a structure from the Materials Project or the Crystallography Open Database and relaxing it with the learned potential PET-OMat", "space_group": "I4/mcm", "cell": {"a": 5.254, "c": 7.829}, "sites": [["Mn", "8h", 0.193, 0.693, 0], ["Fe", "4a", 0, 0, 0.25], ["Ge", "4b", 0, 0.5, 0.25], ["N", "4c", 0, 0, 0]]}}, "values": {"formation_energy_eV_per_atom": -0.26, "energy_above_hull_meV_per_atom": 90, "cohesive_energy_eV_per_atom": 4.22, "band_gap_eV": 0.0, "states_at_fermi_level_per_eV_per_atom": 0.34, "unenhanced_sommerfeld_coefficient_mJ_per_K2_per_mol_of_atoms": 0.79, "density_g_per_cm3": 6.86, "volume_Å3_per_atom": 12.22, "magnetic_order": "ferrimagnetic", "kind_of_order_is_decided_in_this_method": true, "net_moment_μB_per_formula_unit": 2.68, "dimensions_of_bonding": 3, "is_polar": false, "nearest_neighbours_Å": {"Fe–N": 1.89, "Mn–N": 2.01, "Mn–Ge": 2.76}, "neighbours": {"Mn": "2 N at 2.01 Å (180° apart), 4 Fe at 2.76 Å, 4 Ge at 2.76 Å and 4 Mn at 2.84 Å", "Fe": "2 N at 1.89 Å (180° apart), 8 Mn at 2.76 Å and 4 Ge at 2.84 Å", "Ge": "8 Mn at 2.76 Å and 4 Fe at 2.84 Å [cuboctahedron]", "N": "2 Fe at 1.89 Å and 4 Mn at 2.01 Å [NFe₂Mn₄ octahedron]"}, "shortest_distances_of_other_pairs_Å": {"Fe–Fe": 3.79, "Ge–Ge": 3.79}, "lowest_mixture_of_other_formulas": [{"formula": "Mn3N2", "space_group": "I4/mmm", "share_of_atoms": 0.5, "formation_energy_eV_per_atom": -0.585, "structure_is_from": "the Materials Project"}, {"formula": "MnFeGe", "space_group": "Pnma", "share_of_atoms": 0.3, "formation_energy_eV_per_atom": -0.157, "structure_is_by_analogy": true}, {"formula": "Fe3Ge", "space_group": "Pm-3m", "share_of_atoms": 0.133, "formation_energy_eV_per_atom": -0.075, "structure_is_from": "the Materials Project"}, {"formula": "Ge", "share_of_atoms": 0.067}], "energy_above_that_mixture_meV_per_atom": 90}, "notes_on_the_results": {"notes": ["The crystal's relaxation moved far from the starting structure.", "The crystal's relaxation began in space group I4/mcm with 10 atoms in the primitive cell, and ended within 0.03 Å of the higher symmetry of space group P4/mmm.", "The formation energy is relative to antiferromagnetic δ-Mn (lower in r²SCAN than its usual form), ferromagnetic bcc Fe, diamond Ge and N₂ molecules.", "In its magnetic order, a distortion strains the crystal by up to 0.5%, which is averaged out in the structure that is given."]}, "run_times": {"relaxation_and_ground_state": ["r²SCAN single point, 26 runs (spin-polarised): from 13 s (10 atoms, 72 k-points) to 64 s (10 atoms, 7×7×7 k-mesh, light settings) on 4 vCPUs, summing to 14 min.", "r²SCAN single point, 8 runs (spin-polarised, light settings): from 7 s to 33 s (both of those: 20 atoms, 144 k-points) on 16 vCPUs, summing to 1.9 min.", "r²SCAN relaxation, 10 runs (10 atoms, spin-polarised): from 17 s (7×7×7 k-mesh, 2 steps) to 2.2 min (9×9×9 k-mesh, 4 steps) on 4 vCPUs, summing to 11 min.", "r²SCAN single point with band energies (5 atoms, 1,440 k-points, bands at 569 k-points, spin-polarised): 25 s on 4 vCPUs (AMD EPYC 9R45).", "Together these used 2.2 vCPU-hours."]}}